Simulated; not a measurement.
{"formula": "C2H24Co2N22O8", "space_group": "P-1", "property": "spin–orbit splittings at the band edges", "method": {"name": "r²SCAN with spin–orbit coupling", "program": "dft", "known_error": "In our tests on 11 semiconductors with no atom heavier than tellurium, r²SCAN's split-off energies were typically 5% under the measured ones (in Carrier and Wei, arXiv:cond-mat/0403409), while its gaps are usually too narrow, and its spin splittings have had only one test against measurement (Sakano et al., arXiv:1205.3005)."}, "notes": ["The bands, and so the gap, were made self-consistent with spin–orbit coupling, with no atom moved.", "The crystal has an inversion, which with time reversal keeps every level twofold, so no band's spins are split.", "Coordinates of k are in the reciprocal axes of the conventional cell.", "The remaining notes are on the crystal's structure and ground state.", "In a crystal of molecules, the gap in r²SCAN+rVV10 was typically 35 to 45% narrower than by G₀W₀ in our tests."], "values": {"r²SCAN_gap_without_the_coupling_eV": 2.22, "r²SCAN_gap_with_the_coupling_eV": 2.22, "valence_top_at": "zone-boundary point k = (0, 0, 0.5)", "conduction_bottom_at": "zone-boundary point k = (0.5, 0, −0.5)", "valence_spin_splitting_meV": 0, "valence_spin_splitting_coefficient_α_eV_Å": 0, "conduction_spin_splitting_meV": 0, "conduction_spin_splitting_coefficient_α_eV_Å": 0}, "structure": {"cell": {"a": 7.078, "b": 7.197, "c": 10.091, "alpha": 96.49, "beta": 106.57, "gamma": 94.27}, "sites": [["Co", "2i", 0.0294, 0.2545, 0.2546], ["C", "2i", 0.4552, 0.3407, 0.8487], ["O", "2i", 0.045, 0.7117, 0.4909], ["O", "2i", 0.0808, 0.2047, 0.9941], ["O", "2i", 0.2793, 0.6301, 0.6539], ["O", "2i", 0.335, 0.1485, 0.1539], ["N", "2i", 0.0092, 0.5018, 0.8071], ["N", "2i", 0.0819, 0.0168, 0.3252], ["N", "2i", 0.116, 0.6896, 0.6144], ["N", "2i", 0.1655, 0.1964, 0.1186], ["N", "2i", 0.2184, 0.8566, 0.8832], ["N", "2i", 0.2779, 0.3675, 0.3919], ["N", "2i", 0.305, 0.2293, 0.7549], ["N", "2i", 0.3748, 0.6699, 0.1841], ["N", "2i", 0.3842, 0.1487, 0.6621], ["N", "2i", 0.4235, 0.7898, 0.3015], ["N", "2i", 0.4223, 0.4567, 0.9566], ["H", "2i", 0.0392, 0.0831, 0.7087], ["H", "2i", 0.0267, 0.4088, 0.7287], ["H", "2i", 0.1115, 0.5526, 0.1666], ["H", "2i", 0.1334, 0.5007, 0.8893], ["H", "2i", 0.12, 0.0368, 0.4317], ["H", "2i", 0.1987, 0.9589, 0.302], ["H", "2i", 0.226, 0.8092, 0.9759], ["H", "2i", 0.2261, 0.9997, 0.9031], ["H", "2i", 0.2916, 0.3175, 0.4845], ["H", "2i", 0.2858, 0.5103, 0.4132], ["H", "2i", 0.3387, 0.822, 0.8532], ["H", "2i", 0.396, 0.3336, 0.3586]], "relaxed_in": "r²SCAN+rVV10", "starting_structure": "a measured one from the Crystallography Open Database"}, "ground_state": {"method": "r²SCAN+rVV10", "program": "dft", "energy_above_hull_meV_per_atom": 255, "magnetic_order": "none"}, "notes_on_the_results": {"notes": ["Without the coupling, neither edge is a threefold level that lies clear of the other bands, so no split-off energy is given."]}, "run_times": {"this_property": ["r²SCAN single point, 2 runs (58 atoms): 9 s (24 k-points) and 22 s (96 k-points) on 16 vCPUs.", "r²SCAN single point with band energies, 2 runs (58 atoms, 24 k-points): 11 s (bands at 37 k-points) and 40 s (bands at 106 k-points) on 16 vCPUs.", "r²SCAN+SOC single point with band energies (58 atoms, 24 k-points, with a search for the band edges over many further k-points): 16 s on 16 vCPUs (AMD EPYC).", "Together these used 26 vCPU-minutes."]}}